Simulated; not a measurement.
{"formula": "NbSbO4", "space_group": "Pna2_1", "property": "point defect", "of": {"defect": "Sb on Nb's site"}, "method": {"name": "HSE06 supercell at one k-point, with the atoms held where r²SCAN left them after a search in PBEsol, and corrected for its size", "program": "VASP 6.6.1, with our DFT code for the band gap and the permittivities, and pydefect 0.10.1 for the correction"}, "notes": ["Charges from +2 to −2 were calculated, in a supercell of 96 atoms whose images lie 11.1 Å apart. There, at one mean-value k-point, away from Γ, VASP relaxed 18 defect structures with PBEsol, and then, with r²SCAN, the best at each charge that the defect held. A relaxation stops, often at its first step in the second functional, once it is predicted to gain under 4 meV more in the first or 8 meV in the second, and that gain is counted. One that runs out of steps may have up to 50 meV left. The size correction (after Kumagai and Oba) uses a static permittivity of 28 to 127 by axis.", "An electron that might trap itself beside it wasn't sought. Only the nearest neighbours are listed, so longer bonds may be left out.", "In such a compound of Nb, HSE06's gap may be too wide as well as too narrow, and the levels' depths err with it.", "The remaining notes are on the crystal's structure and ground state.", "The gap in r²SCAN is typically 20 to 30% too narrow, by our tests."], "caution": "Some of these results are doubtful; see the notes after them.", "structure": {"cell": {"a": 5.567, "b": 4.93, "c": 11.915}, "sites": [["Nb", "4a", 0.1066, 0.014, 0], ["Sb", "4a", 0.0405, 0.4521, 0.253], ["O", "4a", 0.0768, 0.7025, 0.4361], ["O", "4a", 0.138, 0.2188, 0.5373], ["O", "4a", 0.1474, 0.8343, 0.8359], ["O", "4a", 0.1729, 0.1667, 0.1462]], "relaxed_in": "r²SCAN", "starting_structure": "a measured one from the Crystallography Open Database"}, "values": {"host_band_gap_eV": 3.73, "stable_charges": null, "transition_levels": [{"charges": "+1/0", "above_valence_band_eV": null, "below_conduction_band_eV": null}, {"charges": "0/-2", "above_valence_band_eV": null, "below_conduction_band_eV": null}]}, "ground_state": {"method": "r²SCAN", "program": "our DFT code", "energy_above_hull_meV_per_atom": 0, "magnetic_order": "none"}, "notes_on_the_results": {"notes": ["VASP then ran HSE06 on four of the defect's structures and on the perfect cell, with the atoms held. Those are the states that were stable in r²SCAN or might become so, and the hybrid hasn't tested any other charge. The valence-band top is the perfect cell's highest level, moved by r²SCAN's step from its k-point to the true top, and the gap of 3.7 eV is HSE06's by our DFT code. These values leave out spin–orbit coupling, which narrows the ground state's gap by 0.02 eV.", "The study in r²SCAN has these doubts. At a charge of −2, but for the move of the conduction-band bottom to HSE06's, electrons are bound hardly more deeply than in the perfect crystal, if at all, and may lie on the host. So that charge isn't counted. A hole traps itself beside it by 0.45 eV, and in the perfect crystal by 0.43 eV, so the defect hardly binds it, and the energy and levels at a charge of +1 aren't counted. Whether a charge more negative than 0 is stable isn't known, since that turns on an energy that this method can't give. The hybrid ran only on its structures, so a level beside a charge of +1 and −2 isn't settled here either.", "As the Fermi level rises through the gap, the defect's charge seems to go from +1 to 0, then −2. (+1/0) isn't settled, and came out 0.37 eV above the valence-band top and 3.35 eV below the conduction-band bottom. (0/−2) isn't settled, and came out 2.94 eV above the valence-band top and 0.79 eV below the conduction-band bottom. It takes more than one electron at once (negative U), and there the charge −1 lies 0.31 eV higher.", "Counting from the valence-band top, the study from r²SCAN's energies, in the same gap, has (+1/0) at 0.45 eV; (0/−2) at 2.92 eV. That study's energy at a charge of +1 isn't plain r²SCAN's, whose self-interaction tends to spread a carrier. The trapped hole's energy is taken from its orbital, as calculated in the same structure without that carrier. Not all of that study's levels are settled.", "At a charge of 0, it has 6 O at 1.93 to 2.06 Å, where Nb had 6 O at 1.84 to 2.16 Å. At a charge of +1, with one unpaired electron and 75% of the atoms' spin on one Sb and three O, it has 6 O at 1.93 to 2.05 Å, where Nb had 6 O at 1.84 to 2.16 Å. At a charge of −2, it has 6 O at 2.07 to 2.40 Å, where Nb had 6 O at 1.84 to 2.16 Å.", "At a charge of −2, HSE06 leaves a force of 0.8 eV/Å, net of any in the perfect cell, on an atom, so that state might gain up to some tenths of an eV by relaxing. With self-interaction taken out, the study in r²SCAN traps a hole 0.45 eV from the valence-band top, at a charge of +1. Methods can differ by half an eV or more on such a carrier, even on one structure."], "on_the_method": {"known_error": "This sort of defect wasn't checked systematically, but donors' levels deeper than 0.1 eV were 0.3 eV from measured ones on average, and anion vacancies' 0.5 eV."}}, "run_times": {"this_property": ["Our DFT code, r²SCAN single point (24 atoms, 24 k-points): 15 s on 4 vCPUs (AMD EPYC).", "Our DFT code, HSE06 single point (24 atoms, 24 k-points): 84 s on 16 vCPUs (AMD EPYC).", "Our DFT code, HSE06 single point with band energies (24 atoms, 24 k-points, bands at 1 k-point): 95 s on 16 vCPUs (AMD EPYC).", "Our DFT code, r²SCAN single point with band energies (24 atoms, 64 k-points, bands at 4 k-points): 27 s on 4 vCPUs (AMD EPYC).", "Our DFT code, r²SCAN DFPT Γ-point phonons, permittivity and Born charges with their ground state (24 atoms, 24 k-points, further k-points of its own for the field's response): 3.2 min on 16 vCPUs (Intel Xeon).", "Our DFT code, r²SCAN DFPT Γ-point phonons with their ground state (24 atoms, 120 k-points): 7.3 min on 16 vCPUs (Intel Xeon).", "pydefect, finite-size charge corrections, 26 runs: 2 to 9 s each on 4 vCPUs (AMD EPYC), summing to 85 s.", "Its runs, timed or not, include those on the perfect crystal, and the semilocal search for the defect's structures."]}}